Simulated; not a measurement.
{"formula": "AcPtH2", "space_group": "R-3m", "property": "plasma frequency and Fermi velocity", "method": {"name": "r²SCAN", "program": "The DFT code and BoltzTraP2 26.3.1", "known_error": "In our tests on 28 metals, its plasma frequencies missed the measured ones by 13% in the median and were mostly too high, most of all in the magnets Fe and FeSn, at 1.7 and 2.6 times the measured."}, "notes": ["BoltzTraP2 interpolated the bands from 344 irreducible k-points. The sums over the Fermi surface are at 300 K, without spin–orbit coupling. The plasma frequency is Drude's, unscreened. All electrons are taken to have one mean free path λ, which isn't calculated. Correlations that make electrons heavier are left out."], "structure": {"cell": {"a": 4.565, "c": 11.451}, "sites": [["Ac", "3a", 0, 0, 0], ["Pt", "3b", 0, 0, 0.5], ["H", "6c", 0, 0, 0.3559]], "relaxed_in": "r²SCAN", "starting_structure": "a calculated one from the Alexandria database"}, "values": {"plasma_frequency_eV": 4.32, "rms_fermi_velocity_1e5_m_per_s": 6.08, "resistivity_times_mean_free_path_1e-16_ohm_m2": 18.3, "lowest_plasma_frequency_eV": 4.22, "highest_plasma_frequency_eV": 4.36, "resistivity_times_mean_free_path_along_best_axis_1e-16_ohm_m2": 18.3, "resistivity_times_mean_free_path_along_worst_axis_1e-16_ohm_m2": 18.3}, "ground_state": {"method": "r²SCAN", "program": "dft", "energy_above_hull_meV_per_atom": 0, "magnetic_order": "none"}, "notes_on_the_results": {"notes": ["The plasma frequency is 4.36 eV in the ab plane and 4.22 along c, with a root mean square of 4.32. On their own k-mesh, these sums have 0.33 states per eV and atom at the Fermi level."]}, "run_times": {"this_property": ["r²SCAN single point with band energies, 3 runs (4 atoms, 9×9×9 k-mesh): from 15 s (bands at 116 k-points) to 24 s (bands at 320 k-points) on 4 vCPUs (Intel Xeon), summing to 61 s.", "BoltzTraP2, band interpolation and Boltzmann transport, 2 runs (4 atoms, 2 bands): 7 s (116 irreducible k-points) and 7 s (344 irreducible k-points) on 4 vCPUs (Intel Xeon).", "Together these used 5.0 vCPU-minutes."]}}